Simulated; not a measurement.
{"defect": "a vacancy of O", "place": "1.6 Å into the amorphous SiO₂ from interface 1, relaxed Si₀.₅Ge₀.₅(001) under SiO₂", "stack": "SiO₂ on relaxed Si₀.₅Ge₀.₅(001)", "series": ["the O vacancy in a stack of SiO₂ on relaxed Si₀.₅Ge₀.₅(001), by its depth at interface 1, relaxed Si₀.₅Ge₀.₅(001) under SiO₂"], "model": "The clean cell has 212 atoms and is 11.1 × 11.1 Å in the plane. It repeats 18 Å of Si₀.₅Ge₀.₅ and 12 Å of amorphous SiO₂, with no vacuum. In the plane the Si₀.₅Ge₀.₅ has r²SCAN's lattice constant (a = 5.550 Å). The alloy is ordered, but its atoms that bond to the film's anions are all Si, and those that bear H are Ge. Its band edges are those of a 16-atom cell, which in r²SCAN lay within 0.06 eV (about 10% of the gap) of the mean of six random 64-atom ones. The film is one small, fully bonded network of about 2.2 g/cm³, which stands in for the glass. The channel's atoms with one, two and three bonds to O number 5, 2 and 1 at interface 1, and 4, 3 and 2 at interface 2. The cell is one of 48 networks that were annealed by switching bonds under a model of springs, with four H atoms on chosen sorts of site. The learned potential PET-MAD relaxed the lowest, and r²SCAN chose among eight for a low energy, a clean gap, a small field in the channel and a usual density. The cell was aged until 47 anneals and pushes with PET-MAD proposed nothing that r²SCAN put 0.01 eV lower. r²SCAN then relaxed its atoms and its period. A real interface has many local structures, and this is only one.", "method": "Plane-wave PAW DFT in our DFT code, with waves that fade out about a cutoff of 510 eV and end at 561, the one k-point (¼, ¼, ¼) and 0.01 eV of Gaussian smearing. The meta-GGA r²SCAN and the screened hybrid HSE06 each relaxed all the atoms, at a fixed lattice. The learned potential PET-MAD, which knows no charge, relaxed 48 starts near this site and proposed 14 forms. Rough neutral single points, and then the relaxed states' orbitals, suggested which charges could be stable with the Fermi level between about -1.6 and 2.5 eV on HSE06's scale below. No charge past ±4 was tried, nor past ±2 in a cell that differs from the clean one only by an O atom or an added H. r²SCAN relaxed the likeliest forms, and some that were built by rule, with the charge +2, +1 or 0. In each charge that it held, it also relaxed any new form among the lowest two that another learned potential found from those forms and 32 or more distortions. That search had two rounds, whose starts and forms are counted together, repeats included. The second had more and other distortions, and handed up to twice as many forms to r²SCAN. In the end each charge's Gaussian was moved across the layers from the defect's centre, by its fitted dipole over that charge and by 4 Å at most. The dipole was fitted again there, and that correction is the one used unless it gave a lower energy. The forms were then ranked again. HSE06 relaxed the lowest of them and further starts, with the charge +2, +1 or 0. Each charge's lowest state was then solved again, in every functional, with a free spin and a search for lower electronic states. A charge counts only if it stays at the defect. Its periodic images are removed by this study's own solution of Komsa and Pasquarello's model, with a Gaussian charge and a fitted dipole between layers of calculated permittivity, lined up at the far atoms. As a check, HSE06 relaxed each state again in a cell of twice the area, without that search. A layer's band edges are calculated apart, in the same functional on a k-mesh, and lined up by the potential at its inner atoms. They are the bulk material's, and lack a thin layer's confinement, though a monolayer's are those of the lone sheet. A crystal's have r²SCAN's shift from spin–orbit coupling, which nothing else has, and a glass's lie in the tails of its bands. No energy has vibrations or temperature.", "known_errors": "Against 10 measured levels of dangling bonds at Si and SiC under SiO₂, HSE06 was 0.58 eV off on average (28% of the gap). That failed our check, as it did no better between like cases than predicting no change. On Si its +1/0 levels were on average 0.31 eV too low (28%), and its 0/−1 levels 0.13 eV too high (12%). On SiC those of a C adatom over a second-layer C, which may not be the measured centre, were 2.01 eV too high (62%). Against 46 measured levels of main-group defects in bulk crystals, placed in the middle of such stacks' channels, HSE06 gave a value for 43, and was 0.13 eV off on average (7% of the gap). That missed our marks, but beat predicting no change between like cases. Against 24 measured levels of transition metals placed likewise, HSE06 was 0.18 eV off on average (13% of the gap). That passed our check. Against 9 measured levels in insulators, which are less surely assigned, HSE06 gave a value for 7, and was 0.54 eV off on average (8% of the insulator's calculated gap), mostly too low. That missed our marks, but beat predicting no change between like cases. Against 36 measured valence offsets at insulators, HSE06 was 0.73 eV off on average (36% of their size), mostly too low. That missed our marks, but beat predicting no change between like cases. HSE06's isotropic hyperfine couplings were a median of 22% from 9 measured ones. That missed our marks, but beat predicting no change between like cases. This stack's HSE06 barrier for electrons from Si₀.₅Ge₀.₅ into amorphous SiO₂, as a mean over its interfaces, is 0.82 eV (27%) under one laboratory's measurement. A 4×4 k-mesh moved r²SCAN's formation energies of seven defects by up to 0.03 eV (about 1%) in a stack on Si that is 12 Å wide, and a Si vacancy's by 0.18 eV (about 5%) in one of 11 Å. The search for forms had one round unless the method says two, and it can miss a lower one, above all in a glass. After one round, a harder search put some charge over 0.1 eV lower in r²SCAN in 18 of 70 random defects, by 0.55 eV on average (19% of those formation energies) and up to 1.3. After two, a third round did so in 8 of 50 others, by 0.47 eV on average (23% of those formation energies) and up to 1.0. A state with fewer than two unpaired electrons had our DFT code's light search for lower electronic states, and its standard one lowered none of 180 such states. In 139 defects, VASP's r²SCAN levels on the same structures differed by 0.02 eV on average (0.8% of the first layer's HSE06 gap).", "notes": ["The defect may have further levels in its own layer's wider gap, since a charge whose orbital lies in the bands of Si₀.₅Ge₀.₅ can't be kept on it here.", "At a level outside the gap of Si₀.₅Ge₀.₅, one of the two charges would in time give its carrier to those bands. It stays at the defect here, since this thin cell's gap is wider or its own atoms hold it."], "conventions": "Edges, levels and orbitals count from each functional's own valence edge of Si₀.₅Ge₀.₅, where that layer comes nearest to the defect. A formation energy has the Fermi level there, and exchanges atoms with O₂ molecules. Atoms keep their numbers in the clean stack. The near atoms' places count from the defect's centre, with z across the layers. Each is at its periodic image nearest that, so a bond may cross the cell's edge. An IAO charge is an atom's charge in our DFT code's intrinsic atomic orbitals. A distortion includes any shift of whole layers against each other, which so small a cell can exaggerate.", "the_site_in_the_clean_stack_in_HSE06": {"atoms": [{"atom": "O179", "bonds_angstrom": ["Si 1.601", "Si 1.620"], "bond_angles_degrees": [154.2], "iao_charge": -0.91}], "distances_between_its_neighbours_angstrom": [3.14]}, "band_edges_eV": {"HSE06": {"Si₀.₅Ge₀.₅": {"valence": 0.0, "conduction": 0.93}, "amorphous SiO₂": {"valence": -4.27, "conduction": 3.2}}, "HISS": {"Si₀.₅Ge₀.₅": {"valence": 0.0, "conduction": 1.18}, "amorphous SiO₂": {"valence": -4.82, "conduction": 3.72}}, "TASK": {"Si₀.₅Ge₀.₅": {"valence": 0.0, "conduction": 0.9}, "amorphous SiO₂": {"valence": -4.02, "conduction": 4.47}}, "r²SCAN": {"Si₀.₅Ge₀.₅": {"valence": 0.0, "conduction": 0.6}, "amorphous SiO₂": {"valence": -3.65, "conduction": 2.72}}, "G₀W₀ from HSE06, in the bulk crystal, on HSE06's scale, with no like correction to the defect's levels": {"known_error": "G₀W₀'s edges aren't shown to be better than the hybrids'. It has no vertex terms or vibrations, its gap of Si is 1.41 eV, or 26% over the 1.12 measured at room temperature, and a start from r²SCAN made seven crystals' gaps 6 to 15% narrower.", "Si₀.₅Ge₀.₅": {"valence": -0.55, "conduction": 0.62}}}, "lowest held charges as the Fermi level rises through the gap of Si₀.₅Ge₀.₅": {"HSE06": ["0"], "HISS": ["0"], "TASK": ["0"], "r²SCAN": ["0"]}, "charge_transition_levels": [{"charges": "+2/+1", "eV": {"HSE06": -0.36, "HISS": -0.31, "TASK": -0.65, "r²SCAN": -0.5}, "against Si₀.₅Ge₀.₅": {"under the valence edge": ["HSE06", "HISS", "TASK", "r²SCAN"]}, "in_HSE06": {"both_charges_can_be_the_lowest": false, "mass_weighted_distortion_angstrom_root_u": 3.4, "from the edges of Si₀.₅Ge₀.₅, eV": {"over_valence": -0.36, "under_conduction": 1.29}, "from the edges of amorphous SiO₂, eV": {"over_valence": 3.91, "under_conduction": 3.56}, "at the fixed atoms of charge +2": {"vertical_level_eV": 0.04, "relaxation_energy_eV": 0.4}, "eV in a cell of twice the area": -0.51}}, {"charges": "+2/0", "eV": {"HSE06": -1.13, "HISS": -1.03, "TASK": -1.51, "r²SCAN": -1.25}, "against Si₀.₅Ge₀.₅": {"under the valence edge": ["HSE06", "HISS", "TASK", "r²SCAN"]}, "in_HSE06": {"both_charges_can_be_the_lowest": true, "mass_weighted_distortion_angstrom_root_u": 10.7, "note": "The two charges differ in their bonds, so the distortion and any relaxation energy include that rebonding, which may have a barrier.", "from the edges of Si₀.₅Ge₀.₅, eV": {"over_valence": -1.13, "under_conduction": 2.05}, "from the edges of amorphous SiO₂, eV": {"over_valence": 3.14, "under_conduction": 4.33}, "eV in a cell of twice the area": -1.19}}, {"charges": "+1/0", "eV": {"HSE06": -1.89, "HISS": -1.75, "TASK": -2.38, "r²SCAN": -2.01}, "against Si₀.₅Ge₀.₅": {"under the valence edge": ["HSE06", "HISS", "TASK", "r²SCAN"]}, "in_HSE06": {"both_charges_can_be_the_lowest": false, "mass_weighted_distortion_angstrom_root_u": 9.6, "note": "The two charges differ in their bonds, so the distortion and any relaxation energy include that rebonding, which may have a barrier.", "from the edges of Si₀.₅Ge₀.₅, eV": {"over_valence": -1.89, "under_conduction": 2.82}, "from the edges of amorphous SiO₂, eV": {"over_valence": 2.38, "under_conduction": 5.09}, "at the fixed atoms of charge +1": {"vertical_level_eV": 0.86, "relaxation_energy_eV": 2.75}, "eV in a cell of twice the area": -1.87}}], "U = E(q+1) + E(q−1) − 2E(q), in eV, by q": {"+1": {"HSE06": -1.53, "HISS": -1.44, "TASK": -1.73, "r²SCAN": -1.51}}, "charge_states": [{"charge": "+2", "formation_energy_eV": {"HSE06": 6.86, "HISS": 7.05, "r²SCAN": 7.29}, "in_HSE06": {"net_spin_moment_mu_B": 0, "atoms": [{"atom": "Si119", "bonds_angstrom": {"O150": 1.59, "O171": 1.593, "O193": 1.598, "O159": 1.766}, "bond_angles_degrees": [99.9, 105.4, 110.7, 112.7, 113.4, 114.1], "iao_charge": 1.83, "iao_charge_in_the_clean_stack": 1.84}, {"atom": "Si128", "bonds_angstrom": {"O183": 1.608, "Si101": 2.306, "Si98": 2.338}, "bond_angles_degrees": [107.9, 121.0, 128.2], "iao_charge": 0.71, "iao_charge_in_the_clean_stack": 0.97}], "distances_across_the_defect_angstrom": {"Si119–Si128": 4.43}, "new_bonds_angstrom": {"Si119–O159": 1.77}, "largest_move_of_a_host_atom_angstrom": {"within 5 Å": 0.96, "beyond": 0.39}, "localised_orbitals": [{"eV": -0.04, "spin": "both", "filling": 0.0, "share_on_the_near_atoms": 0.66, "largest_shares": {"Si128": 0.41, "Si101": 0.07}}], "included_correction_for_periodic_images_eV": 0.33, "near_atoms_angstrom": {"Si128": [-0.85, -0.53, -1.76], "O183": [-1.79, -1.32, -0.72], "Si119": [0.67, 1.81, 1.68], "O171": [0.61, 0.42, 2.45], "O193": [-0.74, 2.22, 1.05], "O150": [1.87, 1.83, 0.64], "Si101": [1.05, -1.52, -2.62], "O212": [2.19, -2.14, -1.62], "Si98": [-2.09, 1.24, -2.66], "Si105": [2.59, 2.43, -0.73], "Si117": [-3.32, -1.5, -0.14], "O189": [-2.95, 1.88, -1.39], "O143": [1.41, 3.12, -1.57], "Si114": [-2.1, 2.8, 1.75], "O165": [-3.06, -2.12, 1.3], "Si140": [0.32, -0.14, 3.96], "O155": [-4.09, -0.11, -0.04], "O159": [0.8, 3.04, 2.94]}}, "change of HSE06's formation energy in a cell of twice the area, eV": 0.13}, {"charge": "+1", "formation_energy_eV": {"HSE06": 6.5, "HISS": 6.73, "r²SCAN": 6.79}, "in_HSE06": {"net_spin_moment_mu_B": 1, "atoms": [{"atom": "Si119", "bonds_angstrom": {"O150": 1.585, "O193": 1.594, "O171": 1.595, "O159": 1.787}, "bond_angles_degrees": [97.9, 104.2, 111.5, 111.8, 113.8, 116.1], "iao_charge": 1.82, "iao_charge_in_the_clean_stack": 1.84}, {"atom": "Si128", "bonds_angstrom": {"O183": 1.657, "Si101": 2.334, "Si98": 2.343}, "bond_angles_degrees": [102.6, 110.1, 116.0], "iao_charge": 0.41, "iao_charge_in_the_clean_stack": 0.97}], "distances_across_the_defect_angstrom": {"Si119–Si128": 3.92}, "new_bonds_angstrom": {"Si119–O159": 1.79}, "largest_move_of_a_host_atom_angstrom": {"within 5 Å": 0.94, "beyond": 0.37}, "hirshfeld_spins": {"Si128": 0.55}, "hyperfine_couplings_MHz": [{"atom": "Si128", "isotope": "Si-29", "isotropic": -281.4, "principal_values": [-413.3, -217.2, -213.8]}, {"atom": "O183", "isotope": "O-17", "isotropic": -16.4, "principal_values": [-38.0, -6.0, -5.2]}, {"atom": "Si101", "isotope": "Si-29", "isotropic": -0.6, "principal_values": [-17.4, 6.8, 8.7]}, {"atom": "Si98", "isotope": "Si-29", "isotropic": 0.6, "principal_values": [-12.0, 5.6, 8.3]}], "localised_orbitals": [{"eV": 0.83, "spin": "down", "filling": 0.0, "share_on_the_near_atoms": 0.68, "largest_shares": {"Si128": 0.38, "Si101": 0.08, "Si98": 0.08}}], "included_correction_for_periodic_images_eV": 0.14, "near_atoms_angstrom": {"Si128": [-0.67, -0.33, -1.36], "O183": [-1.8, -1.39, -0.77], "O171": [0.57, 0.44, 2.43], "Si119": [0.65, 1.82, 1.65], "O193": [-0.75, 2.3, 1.04], "O150": [1.89, 1.86, 0.65], "Si101": [0.95, -1.47, -2.58], "Si98": [-1.98, 1.19, -2.56], "O212": [2.17, -2.13, -1.66], "Si105": [2.59, 2.43, -0.74], "Si117": [-3.3, -1.5, -0.18], "O143": [1.42, 3.13, -1.57], "O189": [-2.97, 1.95, -1.43], "Si114": [-2.13, 2.83, 1.73], "O165": [-3.11, -2.07, 1.3], "Si140": [0.3, -0.12, 3.94], "O155": [-4.06, -0.09, -0.12], "O159": [0.8, 3.05, 2.93]}}, "change of HSE06's formation energy in a cell of twice the area, eV": -0.01}, {"charge": "0", "formation_energy_eV": {"HSE06": 4.61, "HISS": 4.98, "r²SCAN": 4.79}, "in_HSE06": {"net_spin_moment_mu_B": 0, "atoms": [{"atom": "Si119", "bonds_angstrom": {"O171": 1.625, "O193": 1.627, "O150": 1.634, "Si128": 2.4}, "bond_angles_degrees": [106.9, 107.0, 107.2, 108.6, 110.5, 116.7], "iao_charge": 1.45, "iao_charge_in_the_clean_stack": 1.84}, {"atom": "Si128", "bonds_angstrom": {"O183": 1.658, "Si101": 2.359, "Si98": 2.383, "Si119": 2.4}, "bond_angles_degrees": [100.3, 105.9, 109.7, 109.8, 112.3, 117.5], "iao_charge": 0.38, "iao_charge_in_the_clean_stack": 0.97}], "distances_across_the_defect_angstrom": {"Si119–Si128": 2.4}, "new_bonds_angstrom": {"Si119–Si128": 2.4}, "largest_move_of_a_host_atom_angstrom": {"within 5 Å": 0.53, "beyond": 0.25}, "included_correction_for_periodic_images_eV": 0.0, "near_atoms_angstrom": {"Si119": [0.27, 0.91, 0.73], "Si128": [-0.58, -0.28, -1.18], "O171": [0.38, 0.07, 2.12], "O150": [1.76, 1.45, 0.33], "O183": [-1.72, -1.41, -0.76], "O193": [-0.74, 2.15, 1.0], "Si101": [0.98, -1.41, -2.54], "Si98": [-1.9, 1.19, -2.51], "O212": [2.23, -2.09, -1.7], "Si105": [2.57, 2.28, -0.81], "Si117": [-3.21, -1.51, -0.16], "Si140": [0.22, -0.19, 3.71], "O189": [-2.92, 1.97, -1.44], "O143": [1.48, 3.12, -1.65], "Si114": [-2.03, 2.8, 1.7], "O165": [-3.01, -2.06, 1.33], "O155": [-3.95, -0.09, -0.12]}}, "change of HSE06's formation energy in a cell of twice the area, eV": 0.01}], "to_add_to_HSE06's_formation_energies_eV": {"with O from amorphous SiO₂ that is in equilibrium with the element Si": -4.29}, "agreement_of_the_functionals": {"formation_energies_of_one_sign": "3 of 3"}, "run_times": ["r²SCAN relaxation in our DFT code (212 atoms): 49 s on 16 vCPUs (AMD EPYC).", "search of the defect's forms with the learned potential PET-MAD, 2 runs (211 atoms): 178 to 298 s each on 16 vCPUs (AMD EPYC, Intel Xeon).", "r²SCAN single point with a search for lower states in our DFT code (212 atoms): 142 s on 16 vCPUs (AMD EPYC).", "r²SCAN rough single points on the proposed forms in our DFT code, 4 runs (211 atoms): 88 to 111 s each on 16 vCPUs (AMD EPYC 9755, Intel Xeon 6975P-C).", "r²SCAN relaxation in our DFT code, 10 runs (211 to 212 atoms): 12 to 22 s each on one H100.", "relaxations with a learned potential, and not DFT, 6 runs (211 atoms): 5 to 10 s each on one shared H100.", "r²SCAN single point with a search for lower states in our DFT code, 3 runs (211 atoms): 11 to 24 s each on one H100.", "HSE06 relaxation in our DFT code (212 atoms): 384 s on 16 vCPUs (AMD EPYC).", "HSE06 single point with a search for lower states in our DFT code, 6 runs (211 to 212 atoms): 33 to 37 s each on one H100.", "HSE06 relaxation in our DFT code, 6 runs (211 to 423 atoms): 14 to 92 s each on one H100.", "HISS single point with a search for lower states in our DFT code, 3 runs (211 atoms): 47 to 50 s each on one H100.", "HISS single point with a search for lower states in our DFT code (212 atoms): 56 s on one H200.", "TASK single point with a search for lower states in our DFT code, 3 runs (211 atoms): 12 to 15 s each on one H100.", "TASK single point with a search for lower states in our DFT code (212 atoms): 108 s on 16 vCPUs (AMD EPYC).", "HSE06 relaxation in our DFT code (424 atoms): 531 s on 60 vCPUs (AMD EPYC)."]}